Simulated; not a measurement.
{"formula": "Sr2Pt3ZnGa4", "space_group": "P-4m2", "property": "orbital make-up of the electronic states", "method": {"name": "r²SCAN, with Löwdin's projections of the states", "program": "our DFT code", "known_error": "In our tests on 61 crystals, our DFT code and VASP agreed within 0.05 eV on a centre and 1 point on a share nine times in ten, but another choice of orbitals often changes a share by 10 to 60% of itself, and typically moves a centre by 0.1 eV, or by 0.3 for an early metal's d and 0.7 for a metal's p."}, "notes": ["Our DFT code projects the states on free atoms' orbitals, made orthogonal by Löwdin's method, and our own script averages over energy, so counts and shares are approximate.", "A shell's centre is the mean energy of the middle 80% of its filled states, over all its element's atoms, and its marks are the means around their 10% and 90% points. Its count includes its share of the bonds, so a formally empty shell has one too.", "In our tests against measurement (in arXiv:1505.05245 and arXiv:2007.11150), r²SCAN put the d states of Zn and Cd 1.6 to 3.2 eV too high.", "Energies are from the Fermi level, and states are counted down to −12 eV, or −17 for Zn 3d, Ga 4s and Ga 4p. A shell may have gaps between its marks, so its centre is a mean and needn't be a level. Weight in a distant band can pull a mark far out, and the centre too.", "Densities of states are of both spins, and are converged to about 5%, except beside narrow peaks and in dips. Those at the Fermi level are averaged over about 0.1 eV, so beside a steep edge they take in its tail.", "The rest of the states lies in shells that aren't named, such as most elements' outer s, or in no orbital, as between the atoms. Most metals' empty p shells aren't projected on, so their neighbours' counts and shares take in part of that weight.", "The empty d shell of Sr is projected on for the shares, and not for the counts.", "The d shell of Sr is wide enough to take in part of the neighbours' states, so its weight at the Fermi level can be too high.", "These states are calculated without spin–orbit coupling, which would split Pt 5d."], "values": {"filled_shells": {"Pt 5d": {"electrons_per_atom": 9.1, "centre_eV": -3.48, "lower_mark_eV": -4.9, "upper_mark_eV": -2.0}, "Zn 3d": {"electrons_per_atom": 10.0, "centre_eV": -7.61, "lower_mark_eV": -8.0, "upper_mark_eV": -7.1}, "Ga 4s": {"electrons_per_atom": 1.4, "centre_eV": -6.57, "lower_mark_eV": -8.9, "upper_mark_eV": -1.4}, "Ga 4p": {"electrons_per_atom": 2.4, "centre_eV": -3.1, "lower_mark_eV": -6.6, "upper_mark_eV": -0.4}}, "states_at_the_fermi_level_per_eV_per_atom": 0.46, "mean_states_per_eV_per_atom_in_ranges_from_the_fermi_level": {"−1.5 to 0 eV": 0.41, "−0.3 to 0 eV": 0.42, "0 to 0.3 eV": 0.52, "0 to 1.5 eV": 0.4}, "shares_at_the_fermi_level_percent": {"Ga 4p": 46, "Sr 4d": 20, "Pt 5d": 18, "Ga 4s": 5, "the rest": 9}, "states_at_the_fermi_level_per_eV_per_atom_of_its_element": {"Sr 4d": 0.47, "Pt 5d": 0.28, "Zn 3d": 0.014, "Ga 4s": 0.062, "Ga 4p": 0.53}}, "structure": {"cell": {"a": 4.379, "c": 10.371}, "sites": [["Sr", "2g", 0, 0.5, 0.249], ["Pt", "1a", 0, 0, 0], ["Pt", "2g", 0, 0.5, 0.6273], ["Zn", "1b", 0.5, 0.5, 0], ["Ga", "1c", 0.5, 0.5, 0.5], ["Ga", "1d", 0, 0, 0.5], ["Ga", "2g", 0, 0.5, 0.8719]], "relaxed_in": "r²SCAN", "starting_structure": "a calculated one from the Alexandria database"}, "ground_state": {"method": "r²SCAN", "program": "our DFT code", "energy_above_hull_meV_per_atom": 13, "magnetic_order": "none"}, "notes_on_the_results": {"notes": ["Within 1.5 eV of the Fermi level the density of states, per eV and atom and averaged over about 0.1 eV, is highest (0.55) at +0.30 eV. Within 1.5 eV of the Fermi level it is lowest (0.28) at the upper end of that range."]}, "run_times": {"this_property": ["Our DFT code, r²SCAN single point with density of states, 2 runs (10 atoms, 256 k-points, 1,575-point k-mesh for the density of states): 30 to 34 s each on 16 vCPUs (AMD EPYC).", "Of these, the runs added for the analysis of the shells (methods run: r²SCAN) used 9.1 vCPU-minutes.", "Of these, the runs added for the analysis of the Fermi level (methods run: r²SCAN) used 8.0 vCPU-minutes.", "A calculation may also rest on runs that weren't added for it."]}}